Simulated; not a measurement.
{"formula": "BaScPt2Ga2", "space_group": "P-3m1", "property": "electric field gradients and quadrupole couplings", "method": {"name": "r²SCAN", "program": "dft", "known_error": "These runs use's own PAW data, which differ from the ground state's."}, "notes": ["The gradients are for atoms at rest. Vzz is the tensor's principal value of largest size. A coupling is the size of eQVzz/h, for the isotope's tabulated quadrupole moment Q (Stone, IAEA, INDC(NDS)-0833, 2021).", "Spin–orbit coupling is left out, which can move the gradients at and beside Pt. In our tests it moved some heavy elements' by next to nothing, and Bi's in Bi₂Se₃ by over half.", "We haven't compared a gradient at Pt with measurement, so the known error doesn't cover it."], "caution": "Some of these results are doubtful; see the notes after them.", "values": {"sites": {"Ba": {"Vzz_1e21_V_per_m2": -15.6, "asymmetry": 0.0, "isotope": "137Ba", "quadrupole_coupling_size_MHz": 88.9, "highest_NQR_line_MHz": 44.4}, "Sc": {"Vzz_1e21_V_per_m2": 0.91, "asymmetry": 0.0, "isotope": "45Sc", "quadrupole_coupling_size_MHz": 4.82, "highest_NQR_line_MHz": 1.03}, "Pt": {"Vzz_1e21_V_per_m2": 28.4, "asymmetry": 0.0, "Vzz_axis": "along c (towards a neighbouring Ga)"}, "Ga": {"Vzz_1e21_V_per_m2": 12.0, "asymmetry": 0.0, "isotope": "69Ga", "quadrupole_coupling_size_MHz": 49.5, "highest_NQR_line_MHz": 24.7}}}, "structure": {"cell": {"a": 4.428, "c": 7.741}, "sites": [["Ba", "1a", 0, 0, 0], ["Sc", "1b", 0, 0, 0.5], ["Pt", "2d", "1/3", "2/3", 0.3218], ["Ga", "2d", "1/3", "2/3", 0.6821]], "relaxed_in": "r²SCAN", "starting_structure": "a calculated one from the Alexandria database"}, "ground_state": {"method": "r²SCAN", "program": "dft", "energy_above_hull_meV_per_atom": 9, "magnetic_order": "none"}, "notes_on_the_results": {"notes": ["By Löwdin's projections in the DFT code, Pt's d orbitals hold 9.01 electrons, and dxy + dx²−y² − (dxz + dyz)/2 − dz² is −0.06, with z along the axis of Vzz. These counts move charge from anions to cations, so they compare only between sites with like neighbours, and to about 0.03 electron. A positive imbalance makes Vzz more positive, but uneven p orbitals, which aren't counted, often outweigh it.", "The gradient at Pt is what is left of large parts that cancel.", "At Ba, Sc and Ga, a coarser mesh of k-points may change the gradient by up to a quarter, or by 0.04 × 10²¹ V/m² where it is small."]}, "run_times": {"this_property": ["r²SCAN single point with electric field gradients (6 atoms, 3,600 k-points): 90 s on 4 vCPUs (Intel Xeon).", "r²SCAN single point with electric field gradients on a coarser k-mesh as a check (6 atoms, 1,944 k-points): 51 s on 4 vCPUs (Intel Xeon).", "r²SCAN single point (6 atoms, 847 k-points): 21 s on 4 vCPUs (AMD EPYC).", "Together these used 11 vCPU-minutes."]}}